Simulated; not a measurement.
{"formula": "Zr2MnAg", "space_group": "P4/mmm", "property": "magnetic ground state among collinear orders", "method": {"name": "r²SCAN", "program": "dft", "known_error": "On metals of V to Ni other than oxides and halides in our tests, it told rightly whether a magnet has a net moment or is an antiferromagnet in 82 of 96, made strong magnets' net moments 14% too large on average, and gave moments to 13 of 22 that have no magnetic order. Its competing phases and elements may have used any of our builds. Put on one zero, their energies agreed within 0.13 meV per atom in nine of ten, but about one magnetic run in fifty ended in another state."}, "notes": ["The moments are spins alone, and a site's is that within a sphere whose radius is about 0.4 of its atom's shortest bond.", "The polarisation is averaged over about 0.1 eV.", "Moments that are too large can reverse the polarisation's sign, as they do in iron.", "In our tests r²SCAN made most magnetic metals' net moments too large, a few by over half. A weak moment can be several times too large, and even a large one may not be real."], "caution": "Some of these results are doubtful; see the notes after them.", "values": {"magnetic_order": "ferrimagnetic", "kind_of_order_is_decided_in_this_method": true, "net_moment_μB_per_formula_unit": 2.05, "magnetisation_T": 0.31, "site_moments_μB": {"Zr": -0.51, "Mn": 3.62}, "spin_polarisation_at_fermi_level_percent": 23, "list_of_orders": [{"order": "parallel spins on Mn with Zr opposed", "energy_meV_per_magnetic_atom": 0}, {"order": "spins opposed in none of the Mn–Mn pairs at 3.08 Å, none at 4.35 Å and half at 8.18 Å", "energy_meV_per_magnetic_atom": 6.7}, {"order": "spins opposed in none of the Mn–Mn pairs at 3.08 Å, none at 4.35 Å and all at 8.18 Å", "energy_meV_per_magnetic_atom": 18.4}, {"order": "spins opposed in half of the Mn–Mn pairs at 3.08 Å, half at 4.35 Å and all at 8.18 Å", "energy_meV_per_magnetic_atom": 296}, {"order": "spins opposed in all of the Mn–Mn pairs at 3.08 Å, none at 4.35 Å and none at 8.18 Å", "energy_meV_per_magnetic_atom": 402}]}, "structure": {"cell": {"a": 3.084, "c": 8.142}, "sites": [["Zr", "2g", 0, 0, 0.2365], ["Mn", "1c", 0.5, 0.5, 0], ["Ag", "1d", 0.5, 0.5, 0.5]], "relaxed_in": "r²SCAN", "starting_structure": "a calculated one from the Alexandria database"}, "ground_state": {"method": "r²SCAN", "program": "dft", "energy_above_hull_meV_per_atom": 69}, "notes_on_the_results": {"notes": ["By their coarse meshes of k-points, the list's energies can be several meV off.", "This is the lowest state found from 13 collinear starts. The list's distances and energies, per Mn, are from rougher runs with fewer k-points, on the structure relaxed from parallel spins. With the full k-points, and relaxed only where that promised a gain, the best other state whose large spins aren't parallel lies 4.3 meV per Mn higher. The best other state turns over less often than the simplest orders do, as with two layers up and two down, or unevenly, as with one spin in four. Against parallel spins, the lowest of the simplest lies at +18.2 meV per Mn with the full k-points. The list leaves out further states, from +326 up."]}}